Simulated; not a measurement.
{"formula": "CsCdBr3", "space_group": "P6_3/mmc", "property": "point defect", "of": {"defect": "In on Cd's site"}, "method": {"name": "r²SCAN+rVV10 supercell at one k-point, searched from several starting structures in PBEsol, corrected for its size, and set against HSE06's band edges", "program": "VASP 6.6.1, with our DFT code for the band edges and the permittivity, and pydefect 0.10.1 for the correction"}, "notes": ["Charges from +1 to −1 were calculated, in a supercell of 50 atoms whose images lie 10.1 Å apart. There, at one mean-value k-point, away from Γ, VASP relaxed eleven defect structures with PBEsol, and then, with r²SCAN+rVV10, the best at each charge that the defect held. A relaxation stops, often at its first step in the second functional, once it is predicted to gain under 4 meV more in the first or 8 meV in the second, and that gain is counted. One that runs out of steps may have up to 50 meV left. The size correction (after Kumagai and Oba) uses a static permittivity of 6.8 to 10.9 by axis.", "The remaining notes are on the crystal's structure and ground state.", "The gap of a halide in r²SCAN+rVV10 is typically 25 to 35% too narrow, by our tests."], "caution": "Some of these results are doubtful; see the notes after them.", "values": {"host_band_gap_eV": 4.12, "stable_charges": [1, -1], "further_charges_may_be_stable": true, "transition_levels": [{"charges": "+1/-1", "above_valence_band_eV": 2.69, "below_conduction_band_eV": 1.43}], "formation_energy_with_fermi_level_at_valence_band_top_eV": {"+1": -2.06, "0": 0.71, "-1": 3.33}, "formation_energy_with_fermi_level_in_mid_gap_eV": 0.0, "growth_for_these_energies": {"favours_the_defect": "most", "chemical_potentials_from_elements_at_0_K_eV": {"In": 0.0, "Cd": -0.32}, "in_equilibrium_with": ["elemental In", "solid Cs₃In₂Br₉ from Alexandria"]}, "capture_of_a_carrier": {"charge_before": -1, "captures": "hole", "zero_phonon_line_eV": 2.62, "relaxation_energy_eV": 1.16, "mean_phonon_energy_meV": 13, "huang_rhys_factor": 92.2, "classical_barrier_to_nonradiative_capture_eV": 0.46, "emission_peak_if_radiative_eV": 1.46, "emission_width_at_300_K_eV": 0.58}}, "structure": {"cell": {"a": 7.637, "c": 6.656}, "sites": [["Cs", "2c", "1/3", "2/3", 0.25], ["Cd", "2a", 0, 0, 0], ["Br", "6h", 0.8321, 0.6642, 0.25]], "relaxed_in": "r²SCAN+rVV10", "starting_structure": "a measured one from the Crystallography Open Database"}, "ground_state": {"method": "r²SCAN+rVV10", "program": "our DFT code", "energy_above_hull_meV_per_atom": 0, "magnetic_order": "none"}, "notes_on_the_results": {"notes": ["Aligned by the mean electrostatic potential, HSE06's valence-band top lies 0.41 eV below r²SCAN+rVV10's, and its conduction-band bottom 0.19 eV above r²SCAN+rVV10's, whose gap is 3.51 eV with the supercell's settings. Unless it is said below, a deep level stays put while those edges move, so its depth changes by that edge's shift.", "The level (+1/−1) takes more than one electron at once, but there the charge 0 lies 0.07 eV higher, so near that a negative U isn't shown.", "At a charge of +1, it has 6 Br at 2.67 Å and 2 Cd at 3.40 Å, where Cd had 6 Br at 2.78 Å and 2 Cd at 3.33 Å. At a charge of −1, it has 6 Br at 3.13 Å and 2 Cd at 3.39 Å, where Cd had 6 Br at 2.78 Å and 2 Cd at 3.33 Å.", "At a charge of −1 the defect can capture a hole from the valence-band top, which frees 2.62 eV. The atoms then move, by 8.3 amu^½ Å in mass-weighted distance, and give 1.16 eV to phonons, so the emission peaks at 1.46 eV. Of that relaxation, 0.28 eV is the correction for the cell's size, mostly for the ions' polarisation beyond it. The motion and its forces are only those within the cell. By the forces that set off that motion, the phonons' mean energy is 13 meV, and so the Huang–Rhys factor is 92. That makes the band 0.29 eV wide at half its height in the cold, and 0.58 eV at 300 K. The two states' parabolas cross 0.46 eV up, which is the classical barrier to capture without light. Any error in HSE06's gap passes into these energies. This capture is at the level (0/−1), 2.62 eV above the valence-band top and 1.50 eV below the conduction-band bottom. That isn't among the levels above, since the state at a charge of 0 misses being stable by 0.07 eV where it comes nearest. In that state, with one unpaired electron and 50% of the atoms' spin on one In, it has 6 Br at 2.88 Å and 2 Cd at 3.36 Å, where Cd had 6 Br at 2.78 Å and 2 Cd at 3.33 Å. Stiff modes rule the phonons' mean energy, so the Huang–Rhys factor is a lower bound. The hole is taken from its band's edge, though by this method it first traps itself in this crystal, by 0.40 eV, which would lower the zero-phonon line by as much. In our tests in GaN, this method's emission peaks were 0.15 to 0.9 eV too low.", "Br₂ is taken as no richer than at 1000 K and 1 bar, and all else is at 0 K. With the Fermi level less than 2.06 eV above the valence-band top, or less than 0.79 eV below the conduction-band bottom, its energy is below zero, so it would form until it had pushed the Fermi level back.", "Only the nearest neighbours are listed, so longer bonds may be left out. HSE06 often makes so wide a gap too narrow, by a few tenths of an eV or, in the widest, by over 2 eV, so levels may lie further from one edge or both than is given, and one just inside the true gap may be missed. The edges' error also passes into the formation energies of charged states, and of those with a shallow or localised carrier.", "The remaining notes are on the crystal's structure and ground state.", "The crystal's relaxation began in space group P6_3mc with 10 atoms in the primitive cell, and ended within 0.03 Å of the higher symmetry of space group P6_3/mmc."], "on_the_method": {"known_error": "Twenty donors' levels were 0.15 eV from measured ones on average, but the seven deeper than 0.1 eV were 0.4 off and the worst 1.4; formation energies were 0.5 eV off for Schottky and Frenkel pairs, nearly all in halides, and a like calculation of neutral oxygen vacancies was 0.8 eV off."}}, "run_times": {"this_property": ["Our DFT code, r²SCAN single point, 2 runs (10 atoms): 8 s (36 k-points) and 14 s (150 k-points) on 4 vCPUs (AMD EPYC).", "Our DFT code, r²SCAN single point with band energies, 2 runs (10 atoms, 36 k-points): 10 s (bands at 8 k-points) and 17 s (bands at 40 k-points) on 4 vCPUs (AMD EPYC).", "Our DFT code, HSE06 single point with band energies (10 atoms, 3×3×3 k-mesh, bands at 1 k-point): 64 s on 16 vCPUs (Intel Xeon).", "Our DFT code, r²SCAN single point with band energies (10 atoms, 80 k-points, bands at 4 k-points): 14 s on 4 vCPUs (Intel Xeon 6975P-C).", "Our DFT code, r²SCAN DFPT Γ-point phonons, permittivity and Born charges with their ground state (10 atoms, 36 k-points, further k-points of its own for the field's response): 2.8 min on 4 vCPUs (Intel Xeon Platinum 8175M).", "pydefect, finite-size charge corrections, 11 runs: 2 to 4 s each on 4 vCPUs (AMD EPYC), summing to 29 s.", "Its runs, timed or not, include those on the perfect crystal, and any on an element, but not those behind its hull of competing phases."]}}